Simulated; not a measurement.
{"formula": "Pb3As2Se6", "space_group": "P-3", "property": "electric field gradients and quadrupole couplings", "method": {"name": "r²SCAN+rVV10", "program": "dft", "known_error": "In our tests on 74 crystals, 83 quadrupole couplings of various elements lay typically 10% from the measured ones, and within 25% four times in five, though small ones can be far off."}, "notes": ["The gradients are for atoms at rest. Vzz is the tensor's principal value of largest size. A coupling is the size of eQVzz/h, for the isotope's tabulated quadrupole moment Q (Stone, IAEA, INDC(NDS)-0833, 2021). A site's number counts its element's sites in the structure's order.", "Spin–orbit coupling is left out, which can move the gradients at and beside Pb. In our tests it moved some heavy elements' by next to nothing, and Bi's in Bi₂Se₃ by over half.", "We haven't compared a gradient at Pb1 and Pb2 with measurement, so the known error doesn't cover it.", "The remaining notes are on the crystal's structure and ground state.", "Without spin–orbit coupling, the gap in r²SCAN+rVV10 of a compound of Pb, Bi or Po can be far wider than the real one, as it is in PbTe and Bi₂Te₃.", "With spin–orbit coupling a gap in r²SCAN+rVV10 is usually too narrow, so it needn't be nearer the real one than the gap without."], "structure": {"cell": {"a": 7.339, "c": 6.88}, "sites": [["Pb", "1a", 0, 0, 0], ["Pb", "2d", "1/3", "2/3", 0.3863], ["As", "2d", "1/3", "2/3", 0.9032], ["Se", "6g", 0.0856, 0.3581, 0.7266]], "relaxed_in": "r²SCAN+rVV10", "starting_structure": "a calculated one from the Alexandria database"}, "values": {"sites": {"Pb1": {"Vzz_1e21_V_per_m2": -1.74, "asymmetry": 0.0}, "Pb2": {"Vzz_1e21_V_per_m2": 3.79, "asymmetry": 0.0}, "As": {"Vzz_1e21_V_per_m2": -15.6, "asymmetry": 0.0, "Vzz_axis": "along c", "isotope": "75As", "quadrupole_coupling_size_MHz": 117, "highest_NQR_line_MHz": 58.7}, "Se": {"Vzz_1e21_V_per_m2": 32.6, "asymmetry": 0.33}}}, "ground_state": {"method": "r²SCAN+rVV10", "program": "dft", "energy_above_hull_meV_per_atom": 48, "magnetic_order": "none"}, "notes_on_the_results": {"notes": ["By Löwdin's projections, As's p orbital along the axis of Vzz holds 1.13 electrons, and the two across it 0.88 each on average. These counts move charge from anions to cations, so they compare only between sites with like neighbours, and to about 0.03 electron. In our tests such counts followed large changes of a gradient, but not always those of about 10%."]}, "run_times": {"this_property": ["r²SCAN+rVV10 single point with electric field gradients (11 atoms, 150 k-points): 5 s on 16 vCPUs (AMD EPYC).", "r²SCAN+rVV10 single point (11 atoms, 150 k-points): 7 s on 16 vCPUs (AMD EPYC).", "Together these used 3.2 vCPU-minutes."]}}